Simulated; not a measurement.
{"formula": "Co2As2O7", "space_group": "C2/m", "property": "altermagnetism and spin splitting", "method": {"name": "r²SCAN+U (U = 2.3 eV on Co)", "program": "dft", "known_error": "Its classing of a given order agreed with a second analysis for all 137 antiferromagnets in our tests, so it is as sure as the calculated order and structure."}, "notes": ["The remaining notes are on the crystal's structure and ground state.", "A real form can lie above another if it is made at high pressure or temperature. DFT can also misrank two forms, as r²SCAN puts rutile above anatase, and hcp Co above bcc.", "In our tests on oxides, the gap in r²SCAN with a U missed measured ones by 0.5 eV on average, and was about as often too wide as too narrow.", "r²SCAN+U can choose the wrong magnetic order, or give one to a crystal that really has none."], "caution": "The crystal's structure or ground state is in some doubt; see the notes after the results.", "structure": {"cell": {"a": 6.603, "b": 8.509, "c": 4.791, "beta": 102.37}, "sites": [["Co", "4g", 0, 0.3079, 0], ["As", "4i", 0.235, 0, 0.4045], ["O", "2c", 0, 0, 0.5], ["O", "4i", 0.399, 0, 0.726], ["O", "8j", 0.2371, 0.1649, 0.2132]], "relaxed_in": "r²SCAN+U (U = 2.3 eV on Co)", "starting_structure": "a calculated one from the Materials Project"}, "values": {"is_altermagnet": false, "largest_spin_moment_within_a_sphere_μB": 2.63}, "ground_state": {"method": "r²SCAN+U", "program": "dft", "energy_above_hull_meV_per_atom": 22, "magnetic_order": "antiferromagnetic"}, "notes_on_the_results": {"notes": ["In the calculated order, spins are opposed in all of the Co–Co pairs at 3.27 Å and in all at 3.45 Å. The real crystal's pattern can be another.", "It isn't an altermagnet, since a translation takes one spin's atoms to the other's, which makes the two spins' bands the same at every k-point. None of the orders that were searched is one.", "The remaining notes are on the crystal's structure and ground state.", "Another structure of this formula, a measured one (COD 2104872) in space group P-1, lies 8 meV per atom below the crystal."]}}